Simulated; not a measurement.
{"fragment": "CH3O", "formula": "CH3O", "covered_by": "O*, 9 in the cell, or 8.0 a nm²", "face": "Mo(110)", "about": "Part of a network of reactions for the thermal atomic layer deposition of Mo on itself. The slab was cut from the crystal at rev-vdW-DF2's lattice (a = 3.149 Å), and is 6.7 Å thick, with its lowest 50% of atoms held. In rev-vdW-DF2's tests of this slab with Cl, CO and an adatom, a finer k-mesh than the energies' moved an energy of adsorption by up to 0.03 eV (1.5%), a wider cell (where the site was the same) by 0.02 eV (0.8%), and more held layers by 0.02 eV (0.9%), where the percentages are of those energies' mean size. ", "method": "Plane-wave PAW DFT in our DFT code. rev-vdW-DF2 made the structures and vibrations, from starts that learned potentials proposed, and r²SCAN+rVV10, optB88-vdW and RPBE are single points on those structures. optB88-vdW is close kin to rev-vdW-DF2, so their agreement shows little. RPBE has no dispersion, so it binds large fragments too weakly, to the slab and to each other. A star marks what is adsorbed. Energies are electronic, with no zero-point energy unless they say so. PET-MAD ran with D3 dispersion. The slab is Mo64, with its lowest 32 atoms held, in a cell of 1.12 nm² by 22.5 Å, with a dipole correction. Its k-mesh is 2×2 shifted for structures and 3×3 for energies, which are extrapolated from a Gaussian smearing of 0.2 eV. Each energy had a search for lower electronic states. rev-vdW-DF2's also tested for a magnet, and the other methods have spin only where it found one. In a bond or a structure the slab's atoms are marked (s) and the layer's (l), and z is from the slab's highest atom under the layer alone. Atoms count as bonded within 1.22 times the sum of their covalent radii plus 0.1 Å, and hollows of different stacking aren't told apart. Wavenumbers are with the slab held still, so by the reduced mass the stretch of a bond to one of its atoms is too low, by up to about half where that atom is much the lighter. The layer is held still too, so the stretch of a heavy atom's bond to one of its light atoms can be several times too low. The layer's copies are spectators, and whatever the equation names is added to them. Every structure has that same count, which stay whole on the slab but are arranged anew, and its energy is taken against the layer alone, as its own search arranged it, which needn't be the lowest way. What is added can squeeze the spectators into the rest of a small cell, which can cost more than on a wide face at this coverage. Only a metal atom that is added, bare or in a complex, may bond to spectators, and not if one of its ligands is their like. Any other bond to one counts as another species, and so as another step. Whether such a layer would form, or last at a process's temperature, isn't tested here.", "the_layer_alone_in_rev-vdW-DF2": {"copies_by_their_bonds": {"O to 3 Mo": 9}}, "known_errors": ["Against 9 binding energies of H, O and small molecules on Ru, Rh and Ir, derived from measurements, the mean absolute error was 0.33 eV (29% of the mean size) in rev-vdW-DF2, 0.49 (43%) in r²SCAN+rVV10, 0.33 (29%) in optB88-vdW and 0.29 (25%) in RPBE. In rev-vdW-DF2, all of them were too strong. RPBE's error is mostly that of NH₃ and two alkanes, which it binds too weakly or not at all. In rev-vdW-DF2, 7 differences between them of over 0.2 eV (0.61 on average) were 25% off, and 100% had the right sign. So rev-vdW-DF2 missed our pass mark (0.2 eV and 25%, with differences under 50% off and 85% right in sign). Trends between faces are barely tested. No measured case had a halogen, a precursor or a large ligand, or was on Mo or a compound.", "That check is of clean faces. Among spectators only two values were checked, water's binding among O on Ru and CO's barrier to burning among O on Rh (with 0.44 of a layer, against the measured 0.5), and the mean absolute error was 0.18 eV (20% of the mean size) in rev-vdW-DF2, 0.33 (37%) in r²SCAN+rVV10, 0.18 (21%) in optB88-vdW and 0.27 (30%) in RPBE. These are too few for a pass.", "A lower arrangement may exist. A fragment that is no step's reactant has seldom had such a start.", "Of 161 random states and tops on covered faces, a search twice as long from another seed found one lower by over 0.1 eV for 29 (18%), by 1.12 eV at most, and only a higher one for 25. It found one for 1 of the 2 that had none.", "In 14 random cases with no spin in the narrower cells, VASP's r²SCAN+rVV10 gave the saddles' heights over their two ends within 0.008 eV of this program's on average (1.0% of their mean size), and 0.04 eV at worst."], "search": "The learned potential PET-MAD relaxed 72 starts, and then 32 changes to the lowest. Some were set aside, as it broke up (1 start). Another learned potential relaxed the lowest again. DFT relaxed 4 of the proposed structures.", "reaction": "CH4(g) + H2O(g) → CH3O* + 1.5 H2(g)", "its_energy_eV": {"covered": {"rev-vdW-DF2": -0.55, "r²SCAN+rVV10": -0.58, "optB88-vdW": -0.64, "RPBE": 0.41, "range": "1.05 eV, 193% of their mean size (0.09 eV without RPBE)", "signs": "differ, but only by RPBE's"}, "clean": {"rev-vdW-DF2": -0.54, "r²SCAN+rVV10": -0.57, "optB88-vdW": -0.63, "RPBE": 0.31}}, "rise_from_the_clean_face_eV": {"rev-vdW-DF2": -0.01, "r²SCAN+rVV10": -0.01, "optB88-vdW": 0.0, "RPBE": 0.1, "range": "0.11 eV, of values near zero (0.01 eV without RPBE)", "signs": "too near zero to tell"}, "in_rev-vdW-DF2": {"bonded": "O to 3 Mo", "bonded_on_the_clean_face": "O to 3 Mo", "bonds_to_the_slab_Å": {"O5–Mo(s)": [2.11, 2.19, 2.24]}, "own_bonds_Å": {"C1–H2": 1.1, "C1–H3": 1.1, "C1–H4": 1.1, "C1–O5": 1.45}, "bader_charge_e": -0.53, "bader_charges_e": {"C1": 0.43, "H2": 0.04, "H3": 0.06, "H4": 0.05, "O5": -1.11}, "work_function_eV": {"the_layer_alone": 5.43, "with_it": 4.93}, "wavenumbers_cm-1": "106 129 133 293 345 405 957 1131 1135 1403 1429 1433 2946 3031 3043", "to_the_nearest_spectators_Å": ["O5–O(l) 2.69", "O5–O(l) 2.81", "O5–O(l) 3.15"], "structure_Å": "C1 0.00 0.00 2.68; H2 0.98 0.37 3.00; H3 -0.16 -1.03 3.03; H4 -0.79 0.67 3.04; O5 -0.04 0.00 1.23; Mo(s) 0.33 1.66 -0.14; Mo(s) 1.26 -0.94 -0.14; Mo(s) -1.65 -0.72 -0.15; O(l) 0.77 -2.56 1.02; O(l) -1.02 2.63 1.02; O(l) -2.09 -2.39 1.03"}, "run_times": ["a search for a fragment's layers with the learned potential PET-MAD (89 atoms): 1,288 s on 16 vCPUs (AMD EPYC).", "anneals by molecular dynamics, and relaxations with a learned potential, and not DFT (73 atoms): 126 s on one shared H100.", "relaxations with a learned potential, and not DFT, 2 runs (73 to 78 atoms): 1 s each on one shared H100.", "rev-vdW-DF2 relaxation of a slab in our DFT code, 8 runs (73 to 78 atoms): 36 to 189 s each on 16 vCPUs (AMD EPYC, Intel Xeon).", "rev-vdW-DF2 single point on a slab in our DFT code, with a search for lower electronic states, 3 runs (73 to 78 atoms): 18 to 620 s each on 16 vCPUs (AMD EPYC, Intel Xeon).", "a search for a fragment's poses with the learned potential PET-MAD (69 atoms): 102 s on 16 vCPUs (AMD EPYC).", "a search for a fragment's poses among spectators with the learned potential PET-MAD (78 atoms): 286 s on 16 vCPUs (AMD EPYC).", "r²SCAN+rVV10 single point on a slab in our DFT code, with a search for lower electronic states, 2 runs (73 to 78 atoms): 95 to 155 s each on 16 vCPUs (AMD EPYC).", "optB88-vdW single point on a slab in our DFT code, with a search for lower electronic states, 2 runs (73 to 78 atoms): 36 to 58 s each on 16 vCPUs (AMD EPYC).", "RPBE single point on a slab in our DFT code, with a search for lower electronic states, 2 runs (73 to 78 atoms): 32 to 58 s each on 16 vCPUs (AMD EPYC).", "rev-vdW-DF2 force constants of an adsorbate by finite differences in our DFT code (78 atoms): 482 s on 16 vCPUs (AMD EPYC)."]}